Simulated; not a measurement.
{"formula": "MgFeV(P2O7)2", "space_group": "P1", "property": "altermagnetism and spin splitting", "method": {"name": "r²SCAN+U (U = 2.5 eV on Fe and 1 eV on V)", "program": "dft", "known_error": "Its classing of a given order agreed with a second analysis for all 137 antiferromagnets in our tests, so it is as sure as the calculated order and structure."}, "notes": ["In the calculated order, spins are opposed in all of the Fe–Fe pairs at 4.89 Å and in all of the V–V pairs at 4.89 Å. The real crystal's pattern can be another.", "The remaining notes are on the crystal's structure and ground state.", "In our tests on oxides, the gap in r²SCAN with a U missed measured ones by 0.5 eV on average, and was about as often too wide as too narrow.", "r²SCAN+U can choose the wrong magnetic order, or give one to a crystal that really has none."], "structure": {"cell": {"a": 4.885, "b": 6.869, "c": 8.221, "alpha": 90.1, "beta": 88.61, "gamma": 70.92}, "sites": [["Mg", "1a", -0.0029, -0.0074, 0.008], ["Fe", "1a", 1.0106, 0.9633, 0.62], ["V", "1a", 0.5788, 0.4294, 0.1441], ["P", "1a", 0.0273, 0.6087, 0.9163], ["P", "1a", 0.186, 0.1787, 0.3214], ["P", "1a", 0.4156, 0.2078, 0.8171], ["P", "1a", 0.5956, 0.7805, 0.4143], ["O", "1a", 0.0677, 0.1872, 0.4927], ["O", "1a", 0.1993, 0.6616, 0.0549], ["O", "1a", 0.2014, 0.0881, 0.8295], ["O", "1a", 0.2373, 0.4464, 0.794], ["O", "1a", 0.3311, 0.3364, 0.2885], ["O", "1a", 0.4051, 0.7868, 0.5632], ["O", "1a", 0.4187, 0.9542, 0.2873], ["O", "1a", 0.5719, 0.1964, 0.9801], ["O", "1a", 0.6193, 0.1539, 0.6735], ["O", "1a", 0.6688, 0.5848, 0.3136], ["O", "1a", 0.7928, 0.5265, 0.9728], ["O", "1a", 0.8701, 0.8267, 0.4516], ["O", "1a", 0.9178, 0.8097, 0.8217], ["O", "1a", 0.9593, 0.1836, 0.1924]], "relaxed_in": "r²SCAN+U (U = 2.5 eV on Fe and 1 eV on V)", "starting_structure": "a calculated one from the Materials Project"}, "values": {"is_altermagnet": false, "largest_spin_moment_within_a_sphere_μB": 4.01}, "ground_state": {"method": "r²SCAN+U", "program": "dft", "energy_above_hull_meV_per_atom": 26, "magnetic_order": "antiferromagnetic"}, "notes_on_the_results": {"notes": ["It isn't an altermagnet, since a translation takes one spin's atoms to the other's, which makes the two spins' bands the same at every k-point. None of the orders that were searched is one."]}}